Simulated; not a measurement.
{"material": "amorphous SiO₂/largely crystalline HfO₂ with an oxide layer of 50% Gd and 50% Sc, at 3.6×10¹⁴ cations/cm²", "family": "thinner and thicker dipole layers between amorphous silica and largely crystalline hafnia", "design": {"dopant": "Gd", "codopant": "Sc", "share": 50, "cations": 4}, "added_cations_1e14_per_cm2": {"Gd": 1.81, "Sc": 1.81}, "method": "Learned potentials made this structure. NEP89 quenched the two films, and PET-MAD relaxed them, and then, with every mass set to 25 u, melted the middle of the stack at 5000 K, held it at 3200 K for 4.5 ps, cooled it to 1400 K in 9 ps and then to 100 K, and relaxed it. r²SCAN in VASP at 420 eV (PAW, Γ point, dipole correction) then relaxed it for up to 12 steps, towards 0.12 eV/Å. Atoms tagged 0 stayed where the potentials put them, and those tagged 2 moved as one body. A threshold shift is the vacuum step of a blank, which is the same stack with a layer of HfO₂, less this stack's. The learned potential is poor for open 4f shells, so it melted Y in place of Gd, and only the DFT relaxation tells the two apart. There Gd is trivalent, with its 4f electrons held in the core, so their levels are left out of the gap. Our DFT code has no PAW file of Eu, Gd or Yb with 4f in the core, so VASP calculated these cells. The undoped ones are our DFT code's. The blank's layer has as many cations as this one. What HSE06 adds to the blank is taken from a blank with eight. No cell was tested for whether bonds still join the silica to the hafnia.", "check_against_measurements": "At this dose the method failed its check. With La, Al and Y, mean shifts from the blank were 0.165 V off, where predicting no shift gives 0.166, though the three came out in the measured order. From the stack with no layer, which wasn't the check's zero, they were 0.05 V off. The measured values were interpolated or scaled from other doses, and the other elements and quantities are unchecked at this one. Measured with Gd alone, in other stacks: about −0.35 V from a cap of unknown dose, though +0.11 V without the gate's silicon overlayer (Caraveo-Frescas et al., Applied Physics Letters, 2012). Measured with Sc alone, in other stacks: −0.05 V for a whole film of its oxide, with fixed charge taken out (Adachi et al., ECS Transactions 11(4), 157, 2007).", "limits": "There is no silicon channel, gate metal or fixed charge, and the layer was put at the interface by hand. The potentials have no explicit long-range electrostatics. PET-MAD's energies favour large dipoles more than r²SCAN's do, so it probably exaggerates differences between layers. The slab's free faces can set its gap. The melt's height is fixed by an assumed volume for each oxide, which the added thickness mostly repeats.", "note": "This is one small glass. Its step scatters from glass to glass by 0.6 to 1.2 V, depending on the layer, so only the mean of many is a prediction. A state's shares are of its weight inside VASP's PAW spheres, and another division would give other shares.", "zero_of_the_shifts": "The blank only adds HfO₂ to HfO₂, which should shift nothing, yet its vacuum step lies 0.21 ± 0.05 V from that of the stack with no layer, for an unknown cause. So the zero of these shifts is unsure by about that much, and those from the blank were mostly more negative than the measured ones. This layer's mean shift is negative from the blank and positive from the stack with no layer, so the calculation doesn't show which way it moves a threshold.", "threshold_shift_of_all_cells_V": {"mean": -0.132, "standard_error": 0.083, "cells": 128, "mean_from_the_stack_with_no_layer": 0.081}, "r2SCAN": {"vacuum_step_hafnia_less_silica_eV": -0.321, "slab_gap_eV": 4.102, "highest_filled_state_shares": {"Si": 0.0, "O": 0.92, "Hf": 0.07, "Sc": 0.0, "Gd": 0.01}, "lowest_empty_state_shares": {"Si": 0.0, "O": 0.2, "Hf": 0.79, "Sc": 0.0, "Gd": 0.0}, "threshold_shift_V": -0.345, "largest_force_left_eV_per_angstrom": 0.176, "dopants": {"Gd": {"effective_coordination_number": 5.08, "oxygen_bond_angstrom": 2.317, "share_of_its_oxygens_on_Si": 0.55, "share_of_its_oxygens_on_Hf": 0.73}, "Sc": {"effective_coordination_number": 4.8, "oxygen_bond_angstrom": 2.028, "share_of_its_oxygens_on_Si": 0.78, "share_of_its_oxygens_on_Hf": 0.67}}, "Si_O_Si_bridges": 39, "oxygens_on_one_Si": 18, "O_O_bonds": 0}, "structure_from_the_learned_potentials": {"cell_angstrom": [10.5, 10.5, 28.0], "elements": "Si O Si O O O O O O Si O O Si O O O Si O O O Si O O O Si O O O O O Si O Si Si Si Si Si Si O O O O O Si Si O O O Si O O Si O Si Si O O Si O Si O O O O Si O O O O O Si O O O O Hf O O O O Hf O O Hf O Hf Hf O O O O O Hf O Hf O Hf O Hf Hf Hf O Hf O Hf O Hf O Hf O O Hf O O Hf O Hf O O O O O O Hf Hf Hf Hf O O O O Hf O O O O O O O O O Hf O O O O O O Sc Sc O Gd O Gd", "tags": "1101011001111011100000001111101011110001110010010010100110011011100100011222211212221212111121121112121222112221121122111211122112222222111122121111111111", "positions_angstrom": [[8.17, 2.932, 12.181], [2.496, 8.03, 16.001], [9.562, 9.841, 6.698], [10.453, 9.846, 11.757], [8.583, 8.67, 6.09], [9.636, 2.449, 12.632], [4.749, 2.157, 13.93], [3.155, 3.699, 8.253], [9.185, 4.072, 5.993], [4.67, 4.371, 10.845], [3.383, 8.796, 10.812], [1.988, 0.255, 9.959], [7.477, 8.069, 9.924], [2.905, 9.26, 7.985], [2.711, 10.489, 12.871], [5.525, 3.485, 9.8], [2.373, 9.255, 9.578], [1.441, 1.63, 7.688], [7.373, 2.01, 6.172], [2.531, 6.176, 7.703], [7.741, 3.559, 6.624], [5.068, 5.57, 7.982], [2.299, 7.861, 5.762], [6.284, 1.317, 8.444], [6.041, 1.301, 13.645], [1.409, 2.897, 10.079], [8.98, 8.607, 10.047], [7.353, 2.321, 13.508], [4.992, 8.908, 12.765], [8.574, 0.166, 7.714], [6.197, 9.682, 11.876], [7.752, 3.458, 8.28], [1.799, 7.508, 14.665], [6.806, 2.635, 9.326], [7.592, 2.756, 17.608], [3.352, 9.043, 12.436], [7.122, 0.737, 7.187], [2.515, 6.272, 6.085], [0.587, 4.054, 7.708], [1.739, 2.44, 12.711], [2.67, 7.87, 13.318], [3.76, 5.517, 10.107], [2.121, 0.061, 5.784], [1.067, 1.28, 6.12], [6.964, 5.842, 12.146], [4.037, 5.784, 5.608], [10.129, 0.573, 5.785], [1.083, 8.258, 9.875], [3.575, 5.255, 8.537], [0.416, 9.106, 7.209], [6.859, 6.684, 13.478], [7.108, 8.424, 6.788], [8.15, 4.623, 12.262], [5.492, 5.781, 6.422], [1.964, 9.177, 6.659], [6.34, 9.156, 10.376], [5.614, 4.999, 11.954], [1.657, 3.068, 8.425], [7.347, 8.009, 8.348], [1.956, 3.565, 11.529], [7.271, 6.695, 10.778], [6.373, 9.893, 6.629], [3.567, 3.466, 11.536], [1.178, 4.9, 11.801], [10.334, 8.444, 10.884], [0.985, 2.749, 5.41], [1.237, 5.369, 5.537], [7.694, 2.433, 10.707], [6.233, 7.219, 6.156], [6.572, 4.59, 6.096], [0.334, 4.105, 6.108], [5.881, 0.739, 12.088], [8.346, 9.798, 17.552], [2.411, 8.229, 20.769], [0.648, 3.296, 22.584], [4.16, 7.115, 21.056], [5.906, 5.709, 20.57], [0.528, 10.025, 17.547], [2.311, 3.022, 17.599], [7.664, 0.489, 22.521], [2.522, 7.734, 17.944], [4.156, 3.3, 22.582], [0.655, 0.487, 22.527], [4.154, 1.864, 21.058], [7.813, 1.826, 18.942], [0.66, 7.112, 21.062], [9.472, 0.666, 18.436], [7.652, 3.298, 22.58], [9.651, 0.129, 14.734], [7.765, 4.324, 17.994], [2.44, 5.678, 17.197], [1.004, 2.157, 15.364], [9.403, 4.448, 22.157], [8.856, 2.101, 16.743], [5.749, 5.769, 18.414], [2.399, 0.452, 20.572], [9.316, 5.797, 18.394], [4.199, 7.042, 18.859], [2.889, 1.822, 14.461], [2.402, 4.447, 22.157], [2.385, 0.873, 18.197], [5.904, 2.98, 20.762], [9.695, 8.885, 16.388], [4.153, 5.739, 22.524], [0.65, 1.862, 21.055], [4.167, 8.548, 22.584], [6.42, 8.436, 14.543], [0.87, 6.88, 18.978], [5.905, 4.449, 22.151], [7.66, 8.548, 22.582], [5.911, 8.232, 20.761], [2.124, 4.649, 18.815], [1.45, 5.91, 14.636], [9.403, 5.708, 20.576], [4.349, 3.259, 17.073], [8.286, 8.377, 15.016], [9.413, 9.7, 22.153], [9.414, 8.23, 20.769], [5.587, 8.463, 16.276], [0.651, 1.684, 18.999], [4.208, 4.33, 18.846], [0.665, 8.545, 22.59], [9.981, 4.17, 14.94], [1.273, 4.266, 15.993], [9.627, 2.111, 14.784], [7.656, 1.864, 21.051], [5.913, 9.697, 22.152], [7.506, 9.285, 12.705], [0.23, 4.418, 17.874], [5.908, 0.455, 20.57], [7.651, 5.741, 22.529], [7.66, 7.115, 21.057], [4.157, 0.489, 22.526], [2.401, 2.976, 20.772], [9.409, 0.455, 20.566], [2.397, 5.704, 20.574], [5.414, 4.917, 16.709], [3.129, 3.631, 15.302], [4.135, 1.626, 18.788], [9.683, 7.027, 16.96], [0.654, 5.737, 22.534], [2.412, 9.698, 22.158], [3.332, 9.575, 18.122], [9.402, 2.982, 20.764], [7.539, 6.756, 18.91], [10.018, 7.415, 12.096], [0.356, 8.254, 14.604], [3.525, 1.044, 16.261], [9.403, 9.132, 13.435], [1.206, 0.852, 11.572], [6.198, 0.106, 14.744], [10.256, 5.518, 13.189], [6.179, 2.241, 16.973], [5.316, 10.401, 17.163]]}, "structure_after_r2SCAN": {"cell_angstrom": [10.5, 10.5, 28.0], "elements": "Si O Si O O O O O O Si O O Si O O O Si O O O Si O O O Si O O O O O Si O Si Si Si Si Si Si O O O O O Si Si O O O Si O O Si O Si Si O O Si O Si O O O O Si O O O O O Si O O O O Hf O O O O Hf O O Hf O Hf Hf O O O O O Hf O Hf O Hf O Hf Hf Hf O Hf O Hf O Hf O Hf O O Hf O O Hf O Hf O O O O O O Hf Hf Hf Hf O O O O Hf O O O O O O O O O Hf O O O O O O Sc Sc O Gd O Gd", "tags": "1101011001111011100000001111101011110001110010010010100110011011100100011222211212221212111121121112121222112221121122111211122112222222111122121111111111", "positions_angstrom": [[8.288, 2.962, 12.099], [2.743, 8.154, 15.778], [9.562, 9.841, 6.698], [10.509, 9.967, 11.597], [8.583, 8.67, 6.09], [9.782, 2.483, 12.448], [4.989, 2.26, 13.944], [3.155, 3.699, 8.253], [9.185, 4.072, 5.993], [4.706, 4.418, 10.852], [3.566, 8.903, 10.726], [2.106, 0.329, 9.906], [7.564, 8.121, 9.905], [2.905, 9.26, 7.985], [2.872, 10.585, 12.779], [5.54, 3.499, 9.813], [2.48, 9.318, 9.567], [1.441, 1.63, 7.688], [7.373, 2.01, 6.172], [2.531, 6.176, 7.703], [7.741, 3.559, 6.624], [5.068, 5.57, 7.982], [2.299, 7.861, 5.762], [6.284, 1.317, 8.444], [6.242, 1.352, 13.644], [1.429, 2.924, 10.082], [9.088, 8.625, 9.899], [7.567, 2.339, 13.468], [5.132, 8.976, 12.732], [8.574, 0.166, 7.714], [6.329, 9.755, 11.848], [7.752, 3.458, 8.28], [1.981, 7.601, 14.496], [6.806, 2.635, 9.326], [7.883, 2.902, 17.337], [3.515, 9.133, 12.346], [7.122, 0.737, 7.187], [2.515, 6.272, 6.085], [0.587, 4.054, 7.708], [1.778, 2.507, 12.703], [2.789, 7.923, 13.111], [3.771, 5.538, 10.099], [2.121, 0.061, 5.784], [1.067, 1.28, 6.12], [7.051, 5.878, 12.118], [4.037, 5.784, 5.608], [10.129, 0.573, 5.785], [1.217, 8.305, 9.86], [3.575, 5.255, 8.537], [0.416, 9.106, 7.209], [7.031, 6.711, 13.461], [7.108, 8.424, 6.788], [8.216, 4.642, 12.19], [5.492, 5.781, 6.422], [1.964, 9.177, 6.659], [6.473, 9.256, 10.34], [5.667, 5.088, 11.92], [1.657, 3.068, 8.425], [7.347, 8.009, 8.348], [1.979, 3.64, 11.527], [7.358, 6.76, 10.772], [6.373, 9.893, 6.629], [3.594, 3.522, 11.549], [1.19, 4.97, 11.757], [10.418, 8.535, 10.779], [0.985, 2.749, 5.41], [1.237, 5.369, 5.537], [7.733, 2.435, 10.668], [6.233, 7.219, 6.156], [6.572, 4.59, 6.096], [0.334, 4.105, 6.108], [6.02, 0.808, 12.085], [8.621, 9.924, 17.378], [2.721, 8.377, 20.458], [0.958, 3.443, 22.274], [4.47, 7.263, 20.745], [6.216, 5.857, 20.259], [0.797, 10.139, 17.309], [2.68, 3.138, 17.343], [7.974, 0.636, 22.21], [2.802, 7.849, 17.72], [4.466, 3.447, 22.272], [0.965, 0.634, 22.216], [4.464, 2.012, 20.747], [8.095, 1.97, 18.663], [0.97, 7.26, 20.752], [9.78, 0.82, 18.162], [7.962, 3.446, 22.269], [9.905, 0.217, 14.587], [8.068, 4.473, 17.691], [2.745, 5.793, 16.976], [1.275, 2.209, 15.31], [9.713, 4.596, 21.847], [9.13, 2.208, 16.488], [6.074, 5.973, 18.08], [2.709, 0.6, 20.262], [9.629, 5.91, 18.128], [4.488, 7.151, 18.602], [3.088, 1.871, 14.324], [2.712, 4.595, 21.847], [2.685, 0.988, 17.923], [6.214, 3.128, 20.452], [9.949, 8.979, 16.23], [4.463, 5.887, 22.213], [0.96, 2.01, 20.745], [4.476, 8.695, 22.273], [6.613, 8.469, 14.52], [1.112, 7.131, 18.685], [6.215, 4.597, 21.841], [7.97, 8.696, 22.271], [6.221, 8.38, 20.45], [2.554, 4.702, 18.575], [1.616, 6.012, 14.503], [9.713, 5.856, 20.266], [4.687, 3.462, 16.689], [8.484, 8.488, 14.913], [9.723, 9.848, 21.842], [9.724, 8.378, 20.458], [5.94, 8.45, 16.314], [0.958, 1.831, 18.702], [4.604, 4.451, 18.502], [0.975, 8.693, 22.279], [10.23, 4.208, 14.818], [1.542, 4.369, 15.832], [9.948, 2.187, 14.599], [7.966, 2.012, 20.741], [6.223, 9.845, 21.842], [7.641, 9.327, 12.639], [0.589, 4.544, 17.714], [6.218, 0.603, 20.259], [7.961, 5.888, 22.219], [7.97, 7.263, 20.746], [4.467, 0.636, 22.215], [2.711, 3.124, 20.462], [9.719, 0.603, 20.255], [2.706, 5.852, 20.263], [5.713, 5.12, 16.36], [3.333, 3.745, 15.036], [4.441, 1.714, 18.536], [9.973, 7.073, 16.644], [0.964, 5.885, 22.224], [2.722, 9.846, 21.847], [3.615, 9.68, 17.901], [9.712, 3.13, 20.453], [7.866, 6.898, 18.618], [10.096, 7.538, 11.996], [0.548, 8.359, 14.436], [3.773, 1.104, 16.058], [9.546, 9.228, 13.314], [1.279, 0.959, 11.484], [6.396, 0.127, 14.706], [10.293, 5.69, 13.174], [6.467, 2.419, 16.697], [5.662, 10.514, 17.168]]}, "run_times": ["melt and quench of 2 cells with the learned potential PET-MAD, 64 runs (154 atoms): 2,725 to 5,747 s each on 4 vCPUs (AMD EPYC, Intel Xeon).", "r²SCAN relaxation in VASP, 128 runs (154 atoms): 889 to 4,118 s each on 16 vCPUs (AMD EPYC, Intel Xeon).", "HSE06 single point in VASP, 4 runs (154 atoms): 1,072 to 1,148 s each on 16 vCPUs (AMD EPYC, Intel Xeon)."]}